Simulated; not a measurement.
{"material": "amorphous Nb₅₇La₄₃ oxide", "nominal_atomic_percent": {"La": 14.01, "Nb": 18.57, "O": 67.43}, "how_its_cells_were_made": "The learned potential PET-MAD-S 1.6 cooled 6 melts of about 98 atoms (starting temperature 3500 to 4300 K) at 78 to 94 K/ps, with its pressure corrected to DFT's, to 45% of their starting temperature, and then to 300 K in a few ps. VASP, in r²SCAN+rVV10 without spin, then relaxed each glass's atoms and volume at 0 K. Springs kept the hot anions from pairing. So fast a quench leaves more disorder than a real glass has, and the composition may really crystallise or unmix.", "cell": "Number 2 of 6. One cell's values scatter about the glass's.", "atoms_in_the_cell": {"La": 14, "Nb": 18, "O": 66}, "structure": {"method": "A learned potential's quench, last relaxed in r²SCAN+rVV10 by our DFT code.", "cubic_cell_side_angstrom": 11.57, "positions_angstrom": {"La": [[8.32, 3.37, 1.19], [4.11, 3.4, 4.19], [8.56, 5.48, 9.16], [8.43, 1.98, 7.82], [8.06, 11.06, 0.27], [0.12, 4.48, 11.17], [2.69, 10.12, 8.29], [6.96, 9.0, 8.96], [10.8, 10.58, 6.22], [8.65, 7.05, 1.22], [2.7, 9.79, 4.14], [4.27, 9.34, 0.42], [10.8, 2.83, 3.93], [2.68, 3.8, 8.0]], "Nb": [[6.68, 10.96, 6.06], [1.79, 1.26, 5.52], [5.13, 1.01, 1.25], [6.5, 9.2, 2.92], [10.13, 8.58, 9.96], [8.2, 7.79, 5.86], [8.0, 4.16, 5.24], [5.83, 2.9, 10.27], [4.34, 6.95, 9.41], [5.3, 5.87, 1.14], [0.03, 9.32, 2.03], [0.09, 1.74, 8.89], [0.92, 6.96, 8.74], [4.88, 1.28, 7.69], [2.5, 0.83, 10.88], [10.88, 1.18, 0.81], [2.67, 6.76, 5.97], [0.67, 6.3, 3.07]], "O": [[8.12, 9.3, 1.86], [10.6, 3.32, 9.09], [4.59, 8.73, 9.14], [7.03, 7.93, 4.11], [2.21, 7.97, 9.55], [6.11, 6.54, 9.23], [4.83, 3.25, 8.66], [8.51, 6.03, 5.29], [0.97, 0.19, 9.69], [8.32, 11.12, 6.84], [3.36, 5.09, 5.65], [7.05, 5.32, 1.52], [4.24, 1.83, 11.12], [6.77, 10.66, 4.24], [3.49, 0.1, 1.17], [3.69, 2.17, 6.4], [6.32, 1.27, 9.0], [8.61, 7.55, 7.71], [6.69, 1.67, 0.16], [11.46, 8.82, 8.52], [10.17, 1.3, 10.71], [4.99, 10.94, 7.2], [6.28, 10.01, 10.87], [6.25, 3.92, 4.93], [10.95, 3.02, 1.41], [10.47, 0.73, 7.85], [1.53, 5.34, 9.46], [11.47, 5.12, 4.14], [1.25, 1.19, 0.7], [9.22, 1.2, 1.81], [0.98, 6.63, 6.84], [4.1, 6.83, 11.32], [2.98, 10.61, 10.56], [10.85, 7.51, 2.51], [1.61, 10.91, 6.36], [3.35, 8.47, 6.14], [1.19, 5.46, 1.56], [3.41, 0.85, 8.77], [10.85, 10.86, 1.26], [10.82, 6.57, 9.61], [0.25, 9.83, 3.79], [1.63, 2.62, 10.01], [2.01, 7.18, 4.17], [9.47, 5.12, 0.05], [8.02, 4.23, 7.24], [3.44, 6.25, 7.89], [4.31, 5.3, 2.51], [9.11, 2.59, 5.6], [3.02, 0.5, 4.35], [8.79, 4.01, 3.43], [6.03, 7.7, 1.41], [8.49, 7.61, 10.46], [6.71, 9.0, 6.5], [1.66, 2.87, 4.56], [4.58, 9.24, 2.91], [5.24, 2.25, 2.55], [6.1, 11.05, 1.72], [10.76, 8.58, 0.1], [0.0, 0.86, 4.97], [7.58, 3.47, 10.0], [6.38, 1.3, 6.32], [1.79, 9.07, 1.72], [9.57, 8.8, 5.31], [9.08, 10.09, 9.75], [5.3, 4.38, 11.32], [1.14, 2.15, 7.32]]}}, "density": {"method": "The volume that VASP's r²SCAN+rVV10 gave after the learned potential's quench.", "known_error": "It was 4% from the measured density (root mean square) in 45 oxide glasses and dense films.", "g_per_cm3": 5.01}, "thermal_conductivity": {"method": "Calculated by the harmonic theory of Allen and Feldman, in r²SCAN+rVV10 without spin, by our plane-wave PAW DFT code. That relaxed the cell's atoms again at its volume, to 0.003 eV/Å, and found its force constants by perturbation theory, at 500 eV and Γ. They were interpolated to 4×4×4 wavevectors, with the long-ranged forces of the Born charges. A mode's diffusivity sums its couplings to the others by the heat flux, and we gave that sum's delta function a Gaussian's standard deviation of 0.98 meV, which is four spacings of the lower half of the modes. The modes have Bose–Einstein statistics, and the structure is frozen at every temperature. Anharmonicity, the long free paths of sound waves, any electrons' heat and a film's interfaces are left out.", "known_error": "It usually reads low, and it failed its check on films. For about 55 bulk oxide glasses at room temperature, it gave a median 0.8 of the measured value, and 0.65 to 1.1 for eight in ten. About a quarter of those were measured as diffusivities, which we multiplied by our own heat capacities. For 19 oxide and nitride films the median was 0.8 too, but that range was 0.5 to 1.6, and it predicted the changes between one laboratory's films no better than assuming none. In–Zn and In–Ga–Zn oxides read 0.45 to 0.75, and no oxide of Hf or Zr could be checked. Other temperatures are nearly unchecked, and the cold values can be much lower still, as Si₃N₄'s was at 100 K.", "cautions": ["Some of these results are doubtful; see the notes after them."], "at_300_k_w_per_m_k": 0.626, "along_x_y_and_z_at_300_k_w_per_m_k": [0.584, 0.663, 0.631], "by_temperature_w_per_m_k": {"100 K": 0.353, "150 K": 0.458, "200 K": 0.533, "250 K": 0.587, "300 K": 0.626, "400 K": 0.676, "500 K": 0.705, "600 K": 0.722}, "notes_on_the_results": {"cautions": ["In this cell, some interpolated modes away from Γ are imaginary, and are left out."]}}, "dielectric_response": {"method": "Perturbation theory in r²SCAN+rVV10 by our DFT code, on a shifted 2×2×2 mesh, with the ions' part from the harmonic modes at Γ. One soft mode can dominate that part in a cell.", "known_error": "These weren't themselves checked against measurements. In 356 oxide cells both constants were a median 2% above those of a method in VASP, whose static constant erred by about 25% against measured oxides. That one was 1.6 to 1.8 times too high for five of nine films with much La or Zr, and only 0.4 to 0.6 of the four highest measured constants, those of Nb₂O₅, SrTa₂O₆, LaLuO₃ and a bismuth borate.", "electronic_dielectric_constant": 4.08, "static_dielectric_constant": 20.6, "mean_born_charges_e": {"La": 4.33, "Nb": 5.42, "O": -2.4}}, "run_times": ["r²SCAN+rVV10 relaxation, perturbation theory with a field and Allen–Feldman sums in our DFT code (98 atoms): 603 s on 16 vCPUs (AMD EPYC)."]}